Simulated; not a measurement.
{"formula": "YPd6Si4", "space_group": "P-6m2", "property": "optical response and colour of a metal", "method": {"name": "r²SCAN", "program": "dft", "known_error": "In our tests on 21 metals, its reflectance near 633 nm missed the measured one by 4 percentage points in the median, but by 19 to 28 in copper, TiN and AuAl₂, and in an earlier test by 38 in VN."}, "notes": ["The spectrum is that of independent particles, without local fields or spin–orbit coupling. The free electrons' damping isn't calculated, but taken as 0.1 eV. The transitions between bands are smeared by 0.1 eV, and their lifetimes, which would smooth peaks and dips, are left out.", "A reflectance is a flat surface's at normal incidence, and the colour is that of its mirror reflection in daylight. They and ε are means over polarisations. The film is free-standing and has that mean ε, and the sunlight is AM1.5G. The sphere is far smaller than the wavelength, and a value for a range is a mean over photon energy. The dip is the lowest clear local minimum from 390 to 750 nm, and its place is only rough.", "The lowest plasmon is taken as the first energy at which ε₁ rises through zero with an ε₂ under 2, or under 5 if that zero is sharp. The strongest peak of energy loss can lie far higher. Over 8 eV ε₁ often grazes zero, so the plasmon can be many eV wide, and another zero could have counted. Its energy hasn't been tested against measurement."], "values": {"unscreened_plasma_energy_of_free_electrons_eV": 3.27, "least_unscreened_plasma_energy_over_polarisations_eV": 3.07, "polarisation_of_plasmon_and_onset": "along c", "lowest_plasmon_eV": 17.9, "interband_onset_eV": null, "reflectance_percent": {"450 nm": 49, "550 nm": 44, "633 nm": 47, "650 nm": 50}, "permittivity_at_633_nm": {"ε1": 0.11, "ε2": 14}, "dip_in_reflectance": {"wavelength_nm": 570, "reflectance_percent": 43}, "interband_ε2": {"0.5 eV": 55, "0.75 eV": 47, "1 eV": 34, "1.25 eV": 25, "1.5 eV": 22, "2 eV": 13, "3 eV": 11, "5 eV": 7.5}, "colour_CIELAB": {"L*": 73, "a*": 1, "b*": -4, "C*": 4}, "sunlight_absorbed_by_an_opaque_piece_percent": 45, "daylight_through_a_10_nm_film_percent": 30, "width_of_hyperbolic_range_eV": 0.0, "absorption_of_a_small_sphere_in_water_um2_per_um3": {"400 to 700 nm": 17, "700 to 1350 nm": 6.1}, "mean_interband_ε2_from_800_to_2500_nm": 35}, "structure": {"cell": {"a": 7.089, "c": 3.864}, "sites": [["Y", "1a", 0, 0, 0], ["Pd", "3j", 0.534, 0.466, 0], ["Pd", "3k", 0.198, 0.802, 0.5], ["Si", "1c", "1/3", "2/3", 0], ["Si", "3k", 0.8072, 0.1928, 0.5]], "relaxed_in": "r²SCAN", "starting_structure": "a calculated one from the Alexandria database"}, "ground_state": {"method": "r²SCAN", "program": "dft", "energy_above_hull_meV_per_atom": 14, "magnetic_order": "none"}, "notes_on_the_results": {"notes": ["The free electrons' plasma energy is 3.27 eV (3.1 across c and 3.6 along c). The plasmon is given for light polarised along c, where the crystal conducts best. That polarisation's ε₁ first rises through zero at 1.96 eV, but with an ε₂ of 12 that is too damped to count as a plasmon. The lowest zero that is sharp, or has little loss, is the plasmon at 17.90 eV.", "Up to 8 eV, the mean ε₂ of the transitions between bands has a local peak of 18 at 2.5 eV. For light polarised along c, the ε₂ of the transitions between bands is already over 1 at 0.3 eV, the lowest energy that is looked at, so no onset is given. A clear window, in which it stays under 1 just above the plasmon, is looked for only where the plasmon lies under 5 eV.", "At 633 nm, depending on the polarisation, it reflects 49% across c and 45% along c, a contrast of 4 points.", "Between 0.5 and 5 eV, a small sphere of it in water absorbs with its most prominent peak at 2.00 eV, where its cross-section for each volume is 15 μm² per μm³ and ε is 0.65 + 11i for the polarisation that absorbs most. By 5 eV that cross-section has risen further, to 61. The sphere's plasmon needs ε₁ near −3.5 and a small ε₂.", "From 4.07 eV to 5.11 eV, ε₁ is negative for one polarisation and positive for another, and that is the widest of several such stretches. But to count as hyperbolic it has to be larger in size than ε₂ in both, and no such range is 0.05 eV wide. Within that stretch it comes nearest at 4.79 eV, where ε is −0.77 + 7.9i across c and 0.99 + 9.9i along c."]}, "run_times": {"this_property": ["r²SCAN single point with independent-particle optics (11 atoms, 396 k-points, 87 empty bands, k·p interpolation between the k-points): 59 min on 4 vCPUs (AMD EPYC)."]}}